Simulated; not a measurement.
{"material": "amorphous SrTiO₃", "defect": "W in place of Ti", "method": "These results are calculated by density functional theory, in the hybrid HSE06 unless a key names another functional. The film is modelled by 6 periodic cells, with no surface, which were chosen from 8 for a low energy and a wide gap. First the learned potential PET-MAD-S 1.6 quenched them from the melt at about 60 K/ps, with springs to keep hot anions from pairing. r²SCAN then aged each by keeping whichever of over 100 local disturbances lowered it, and r²SCAN+rVV10 relaxed it to zero stress. Plain r²SCAN then relaxed its atoms once more. Each site is a random Ti atom of a cell. The film only relaxes about the defect, and isn't melted or annealed with it, so an impurity that was there during growth may be bonded otherwise. Our plane-wave PAW DFT code relaxed each charge at fixed volume and spin, first in r²SCAN (500 eV) from distorted starts and from the neighbouring charges' structures, and then in HSE06 (450 eV) from the best of those, at Γ. Spin–orbit coupling and zero-point motion are left out. Charged cells have Kumagai and Oba's correction, and vertical levels that of Gake et al., both in our own code, with the film's dielectric constants from perturbation theory in r²SCAN, at Γ in one to three of its cells.", "known_error": "In our tests, mostly on vacancies, H and main-group guests in oxides and nitrides, a site's thermodynamic level in HSE06 moved by 0.05 eV in VASP at the same structures (root mean square), by 0.2 in a cell four times as large, and by 0.2 with 60% more starts, which moved a mean of six sites by 0.1. Most hardly moved, and a few by 1 eV or more. Those starts moved HSE06's vertical levels by 0.4 eV, and formation energies in both HSE06 and r²SCAN by 0.2, apart from two sites in Si₃N₄. Where we compared them, HSE06's gaps of such cells lay from about 1.5 eV under measured ones (SiO₂ and AlN) to about 1 over (Nb₂O₅), so whether a level near an edge is in a real film's gap isn't settled.", "check_against_measurements": "In HSE06, eleven vertical levels in amorphous oxides were 0.9 eV from measured absorption, photoemission and detrapping energies (root mean square), which misses our bar of 0.6, though an absorption also has the attraction that these leave out. The error in a change was 1.2 eV, against 2.1 for predicting none. HSE06's thermodynamic levels in two silicate glasses failed against redox potentials in melts: under 80% of pairs were in order, and changes were worse than predicting none. A melt compensates each charge and these cells don't, and the errors follow the defect's charge, by about 1 eV for each unit.", "definitions": "A level is the Fermi level at which two relaxed charges are equal in energy, whatever barrier lies between them. A vertical level keeps the atoms of its first charge, and has no attraction between electron and hole. Each method's edges are its own highest filled and lowest empty levels of the same cell with nothing added. They can be tail states, and they and the film's own traps can lie on the miscoordinated atoms that a fast quench leaves. U is the level at which a charge gains an electron less that at which it loses one. It is given only at sites where every carrier is on or beside the defect, and the spin on the W changes in both steps with no bond between anions made or broken, so its mean needn't be the difference of the mean levels. A carrier counts as spread if under about half of it lies in a sphere of 15 atoms' volume. So small a cell can't hold a shallow, hydrogen-like state. A state with no unpaired electron is spin-restricted. Each method has its own state of each charge, which is the lowest that it found, except that one with a spread carrier has to be 0.7 eV lower to count, and one with a carrier trapped elsewhere 0.5 eV. Charges that weren't tried can be lower, as the film itself can trap further carriers. A bond is any contact within 0.45 Å of the covalent radii's sum that no third atom bridges at over 80°. Formation energies have the Fermi level at the method's own valence edge, and exchange atoms with bcc W and ω-Ti. They leave out what the glass itself gained, where undoing the defect shows a gain. If the W held all the change, its formal valence would be the charge plus 4. An atom's spin or share is that in its Voronoi cell.", "charges_tried": ["+2", "+1", "0", "−1"], "site": "2 of 6", "place_angstrom": [10.25, 5.04, 1.25], "bonds_of_the_Ti_that_was_there_in_r2scan": "O at 1.77, O at 1.86, O at 1.89, O at 1.89, O at 2.34 Å", "the_host_cells_atoms_by_number_of_bonds_in_r2scan": {"O": {"3": 7, "4": 38, "5": 17, "6": 1}, "Sr": {"6": 3, "7": 11, "8": 7}, "Ti": {"5": 13, "6": 8}}, "structure_before_relaxing_made_from_the_r2scan_host": {"lattice_angstrom": [[11.534, 0.091, -0.098], [0.096, 11.229, 0.126], [-0.103, 0.135, 11.488]], "positions_angstrom": {"O1": [8.38, 7.95, 10.13], "O2": [4.61, 2.37, 6.83], "O3": [7.2, 2.28, 3.67], "O4": [6.76, 10.89, 2.74], "O5": [7.69, 5.24, 9.97], "O6": [11.36, -0.36, 6.58], "O7": [10.7, 9.31, 10.95], "O8": [5.67, 4.85, 3.62], "O9": [4.94, 5.02, 6.46], "O10": [11.54, 4.86, 2.62], "O11": [4.14, 9.87, 1.78], "O12": [8.51, 5.2, 7.33], "O13": [3.15, 4.48, 2.19], "O14": [4.56, 5.57, 9.33], "O15": [10.23, 6.51, 8.68], "O16": [1.41, 1.75, 7.36], "O17": [5.02, 7.64, 6.05], "O18": [3.76, 7.0, 0.78], "O19": [5.46, 4.65, 0.82], "O20": [0.33, 8.1, 3.6], "O21": [6.53, 7.17, 8.21], "O22": [9.81, 6.85, 0.97], "O23": [11.4, 7.83, 6.53], "O24": [1.62, 9.09, 1.48], "O25": [8.96, 10.91, 8.82], "O26": [3.19, 9.41, 5.49], "O27": [11.47, 4.99, 6.57], "O28": [7.62, 8.98, 4.73], "O29": [4.01, 6.8, 3.72], "O30": [1.6, 4.91, 4.54], "O31": [1.08, 2.58, 1.64], "O32": [8.16, 2.4, 9.45], "O33": [10.43, 3.26, 4.6], "O34": [7.47, 1.26, 6.22], "O35": [4.3, 1.91, 1.58], "O36": [8.81, 4.68, 2.22], "O37": [8.95, 0.12, 3.73], "O38": [-1.6, 1.86, 7.68], "O39": [2.69, 11.01, 11.24], "O40": [9.75, 9.31, 2.16], "O41": [7.08, 6.46, 5.16], "O42": [8.62, 1.1, 1.15], "O43": [3.93, 11.09, 7.53], "O44": [9.85, 6.05, 4.87], "O45": [2.6, 3.55, 10.88], "O46": [1.91, 8.58, 10.61], "O47": [6.22, 7.1, 2.01], "O48": [0.29, 2.51, 9.98], "O49": [0.62, 5.16, 0.01], "O50": [7.99, 9.84, 0.37], "O51": [10.23, 3.5, 0.21], "O52": [2.38, 2.31, 4.07], "O53": [5.19, 2.52, 10.67], "O54": [3.86, 8.23, 8.31], "O55": [6.14, 9.72, 6.91], "O56": [5.38, 0.42, 4.87], "O57": [0.51, 10.89, 3.69], "O58": [8.76, 8.02, 7.04], "O59": [0.46, 11.06, 9.52], "O60": [2.68, 6.05, 7.46], "O61": [5.0, 9.24, 10.86], "O62": [0.21, 11.08, 0.99], "O63": [6.3, 0.81, 8.45], "Sr64": [5.18, 9.21, 3.76], "Sr65": [6.05, 3.64, 8.62], "Sr66": [1.92, 0.25, 5.49], "Sr67": [8.41, 7.09, 3.1], "Sr68": [1.54, 6.69, 1.9], "Sr69": [2.83, 1.34, 9.32], "Sr70": [2.33, 0.44, 1.95], "Sr71": [2.2, 6.3, 9.93], "Sr72": [10.47, 1.81, 2.69], "Sr73": [7.65, 3.33, 0.41], "Sr74": [10.14, 9.52, 5.13], "Sr75": [10.64, 9.05, 8.55], "Sr76": [5.95, 6.85, 10.92], "Sr77": [9.91, 0.92, 10.69], "Sr78": [8.11, 4.1, 5.07], "Sr79": [2.45, 3.83, 6.55], "Sr80": [1.92, 7.34, 5.42], "Sr81": [4.8, 2.63, 3.85], "Sr82": [10.02, 4.0, 8.96], "Sr83": [5.58, 0.08, 0.41], "Sr84": [6.84, 9.65, 9.26], "Ti85": [10.31, 6.44, 6.81], "Ti86": [1.03, 10.15, 11.15], "Ti87": [4.27, 9.33, 6.96], "Ti88": [4.43, 6.47, 7.77], "Ti89": [-0.35, 4.73, 4.76], "Ti90": [0.15, 9.56, 2.52], "Ti91": [4.87, 5.97, 2.19], "Ti92": [7.12, 8.12, 6.22], "Ti93": [3.61, 8.89, 0.33], "Ti94": [4.18, 3.4, 11.87], "Ti95": [9.34, 8.48, 0.13], "Ti96": [5.41, 0.78, 6.79], "Ti97": [8.18, 6.44, 8.71], "Ti98": [11.46, 0.96, 7.76], "Ti99": [0.76, 3.48, 11.42], "Ti100": [7.25, 0.69, 4.36], "Ti101": [8.2, 1.19, 8.06], "Ti102": [8.43, 10.74, 2.06], "Ti103": [5.31, 6.03, 5.0], "Ti104": [1.8, 3.7, 3.04], "W105": [10.25, 5.04, 1.25]}}, "gap_in_hse06_ev": 5.0, "gap_in_r2scan_ev": 3.65, "levels": [{"charges": "+2/+1", "above_valence_edge_in_hse06_ev": 3.63, "below_conduction_edge_in_hse06_ev": 1.37, "above_valence_edge_in_r2scan_ev": 2.96}, {"charges": "+1/0", "above_valence_edge_in_hse06_ev": 3.92, "below_conduction_edge_in_hse06_ev": 1.08, "above_valence_edge_in_r2scan_ev": 3.11}, {"charges": "0/−1", "above_valence_edge_in_hse06_ev": 4.45, "below_conduction_edge_in_hse06_ev": 0.55, "above_valence_edge_in_r2scan_ev": 3.69}], "vertical_levels": [{"from_charge": "+1", "to_charge": "+2", "above_valence_edge_in_hse06_ev": 2.12, "below_conduction_edge_in_hse06_ev": 2.88}, {"from_charge": "0", "to_charge": "+1", "above_valence_edge_in_hse06_ev": 2.82, "below_conduction_edge_in_hse06_ev": 2.18}, {"from_charge": "−1", "to_charge": "0", "above_valence_edge_in_hse06_ev": 3.49, "below_conduction_edge_in_hse06_ev": 1.51}], "u_by_charge_in_hse06_ev": {"+1": 0.3, "0": 0.52}, "states_in_hse06": [{"charge": "+2", "unpaired_electrons": 0, "lowest_of_the_charges_tried_at_fermi_levels": "below 3.63 eV", "formation_energy_in_r2scan_ev": -0.99, "correction_included_in_hse06_ev": 0.49, "bonds_of_the_added_W": "O at 1.76, O at 1.80, O at 1.87, O at 1.92, O at 2.05, O at 2.40 Å", "other_minima": [{"uncorrected_energy_over_this_in_hse06_ev": 0.21, "unpaired_electrons": 0}], "unpaired_electrons_tried_in_either_method": [0], "starts": {"HSE06": 2, "r²SCAN": 8}, "largest_force_ev_per_angstrom": 0.038, "relaxed_positions_of_atoms_that_moved_over_0.15_angstrom": {"O1": [8.37, 7.83, 10.26], "O2": [4.65, 2.27, 6.96], "O3": [7.14, 2.42, 3.9], "O5": [8.64, 5.15, 10.91], "O8": [5.65, 4.83, 3.35], "O9": [4.6, 4.9, 6.05], "O10": [11.55, 4.79, 2.48], "O12": [8.08, 5.02, 7.97], "O13": [3.07, 4.65, 2.14], "O14": [4.69, 5.47, 9.09], "O15": [10.32, 6.51, 8.54], "O17": [5.09, 7.49, 6.05], "O19": [5.33, 4.66, 0.57], "O21": [6.7, 7.36, 8.26], "O22": [9.99, 6.9, 1.03], "O23": [11.62, 7.89, 6.46], "O25": [9.11, 10.89, 8.78], "O27": [11.36, 4.94, 6.46], "O28": [7.6, 8.8, 4.78], "O29": [4.17, 6.9, 3.62], "O31": [1.3, 2.55, 1.56], "O33": [10.33, 3.33, 4.49], "O35": [4.48, 2.11, 1.74], "O38": [-1.6, 1.9, 7.53], "O41": [7.1, 6.23, 5.25], "O42": [8.57, 1.18, 1.3], "O45": [2.45, 3.95, 10.92], "O47": [6.24, 7.0, 1.78], "O49": [0.17, 5.13, -0.16], "O51": [10.4, 3.2, 0.5], "O53": [4.7, 2.37, 10.61], "O54": [3.84, 8.03, 8.26], "O58": [8.84, 7.74, 6.99], "O60": [2.57, 5.94, 7.45], "Sr65": [6.04, 3.39, 8.88], "Sr68": [1.23, 6.73, 1.61], "Sr72": [10.62, 1.79, 2.68], "Sr73": [7.08, 3.26, 1.67], "Sr75": [10.97, 9.05, 8.59], "Sr76": [5.87, 6.9, 10.76], "Sr77": [9.81, 0.96, 10.8], "Sr78": [8.28, 3.87, 5.62], "Sr79": [2.16, 3.79, 6.49], "Sr80": [2.03, 7.33, 5.17], "Sr81": [4.69, 2.74, 4.25], "Ti85": [10.54, 6.55, 6.67], "Ti88": [4.3, 6.29, 7.57], "Ti89": [-0.43, 4.78, 4.5], "Ti91": [4.79, 6.05, 2.02], "Ti92": [7.06, 7.96, 6.24], "Ti94": [4.0, 3.45, 11.89], "Ti97": [8.37, 6.69, 8.59], "Ti103": [5.34, 5.94, 4.8], "W105": [9.92, 5.0, 0.73]}}, {"charge": "+1", "unpaired_electrons": 1, "carriers": "on or beside the defect", "lowest_of_the_charges_tried_at_fermi_levels": "above 3.63 eV and below 3.92 eV", "formation_energy_in_r2scan_ev": 1.97, "correction_included_in_hse06_ev": 0.19, "bonds_of_the_added_W": "O at 1.83, O at 1.85, O at 1.88, O at 1.91, O at 2.15 Å", "atoms_with_most_spin": [{"atom": "W105", "spin": 0.68}, {"atom": "O36", "spin": 0.13, "from_the_added_atom_angstrom": 1.9, "bonds": "W at 1.88, Sr at 2.51, Sr at 2.58, Sr at 3.05 Å"}], "other_minima": [{"uncorrected_energy_over_this_in_hse06_ev": 0.15, "unpaired_electrons": 1}], "unpaired_electrons_tried_in_either_method": [1], "starts": {"HSE06": 2, "r²SCAN": 8}, "largest_force_ev_per_angstrom": 0.047, "relaxed_positions_of_atoms_that_moved_over_0.15_angstrom": {"O50": [8.04, 9.99, 0.32], "Sr68": [1.69, 6.72, 2.06], "W105": [10.34, 5.16, 1.16]}}, {"charge": "0", "unpaired_electrons": 2, "carriers": "on or beside the defect", "lowest_of_the_charges_tried_at_fermi_levels": "above 3.92 eV and below 4.45 eV", "formation_energy_in_r2scan_ev": 5.07, "bonds_of_the_added_W": "O at 1.90, O at 1.90, O at 1.93, O at 1.93, O at 2.20 Å", "atoms_with_most_spin": [{"atom": "W105", "spin": 1.21}, {"atom": "O36", "spin": 0.16, "from_the_added_atom_angstrom": 1.9, "bonds": "W at 1.93, Sr at 2.48, Sr at 2.55, Sr at 2.88 Å"}, {"atom": "Ti99", "spin": 0.15, "from_the_added_atom_angstrom": 2.9, "bonds": "O at 1.79, O at 1.87, O at 1.89, O at 1.92, O at 2.17 Å"}], "other_minima": [{"uncorrected_energy_over_this_in_hse06_ev": 0.18, "unpaired_electrons": 0}], "unpaired_electrons_tried_in_either_method": [0, 2], "starts": {"HSE06": 2, "r²SCAN": 15}, "largest_force_ev_per_angstrom": 0.039, "relaxed_positions_of_atoms_that_moved_over_0.15_angstrom": {"W105": [10.37, 5.1, 1.17]}}, {"charge": "−1", "unpaired_electrons": 1, "carriers": "on or beside the defect", "lowest_of_the_charges_tried_at_fermi_levels": "above 4.45 eV", "formation_energy_in_r2scan_ev": 8.76, "correction_included_in_hse06_ev": 0.0, "bonds_of_the_added_W": "O at 1.92, O at 1.93, O at 1.95, O at 1.99, O at 2.17 Å", "atoms_with_most_spin": [{"atom": "W105", "spin": 1.03}, {"atom": "Ti99", "spin": -0.43, "from_the_added_atom_angstrom": 2.7, "bonds": "O at 1.91, O at 1.91, O at 1.93, O at 2.04, O at 2.08 Å"}, {"atom": "O36", "spin": 0.14, "from_the_added_atom_angstrom": 2.0, "bonds": "W at 1.99, Sr at 2.46, Sr at 2.56, Sr at 2.76 Å"}], "other_minima": [{"uncorrected_energy_over_this_in_hse06_ev": -0.3, "unpaired_electrons": 3, "carriers": "some trapped elsewhere in the film"}, {"uncorrected_energy_over_this_in_hse06_ev": -0.3, "unpaired_electrons": 1, "carriers": "some trapped elsewhere in the film"}], "unpaired_electrons_tried_in_either_method": [1, 3], "starts": {"HSE06": 3, "r²SCAN": 13}, "largest_force_ev_per_angstrom": 0.054, "relaxed_positions_of_atoms_that_moved_over_0.15_angstrom": {"O2": [4.73, 2.37, 6.7], "O34": [7.51, 1.1, 6.19], "O49": [0.6, 5.35, 0.0], "O51": [10.17, 3.5, 0.06], "Sr69": [2.59, 1.5, 9.49], "Sr73": [7.68, 3.41, 0.53], "Sr82": [10.08, 3.95, 8.83], "Ti99": [0.61, 3.58, 11.53], "W105": [10.41, 5.05, 1.17]}}]}